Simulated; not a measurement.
{"subject": "MgZnO₂ with W on 6.25% of the Zn sites (1.3×10²¹ cm⁻³)", "series": ["Dopants on 6.25% of the Zn sites of MgZnO₂ (1.3×10²¹ cm⁻³)", "W on Zn in MgZnO₂"], "host": {"name": "MgZnO₂", "space_group": "Pmc2_1", "conventional_vectors_ang": {"a": [-3.265, 0.0, 0.0], "b": [0.0, 5.614, 0.0], "c": [0.0, 0.0, -5.153]}, "about": "Its lattice was relaxed beforehand in our DFT code, with r²SCAN. It's an ordered model of an alloy whose real crystals are usually disordered.", "conduction_edge_at": "Γ", "valence_edge_at": "Γ"}, "cell": {"about": "One neutral dopant in a periodic cell with the undoped lattice, so the dopants form an ordered array, all of them substitutional, with no pairs, clusters or compensating defects. It doesn't show whether so much can be dissolved, or how much of it would be active in a real sample. In particular, one neutral dopant can't form a negative DX centre by taking another's electron.", "formula": "Mg16Zn15O32W", "nearest_dopants_apart_ang": 10.0, "vectors_ang": [[6.529, 5.614, 5.153], [-6.529, -5.614, 5.153], [6.529, -5.614, -5.153]]}, "structure": {"method": "r²SCAN in VASP 6.6.1 (our patched build), on a k-mesh of 3×3×3, through Γ, with our own optimiser. PBEsol first relaxed 7 starts with no symmetry in a cell of 64 atoms: the dopant on its site, with its neighbours moved out or in, with a bond broken in either of two ways, and shaken. r²SCAN then relaxed the lowest few there, each with the symmetry that it nearly had, and the best once more with no symmetry and a bond stretched. That search was repeated in a cell of 32 atoms, where free electrons cost more, and its best form, if new, was tried too. A form with less symmetry is taken only if it's lower by about 0.03 eV. In r²SCAN, a dopant whose valence differs from the replaced atom's began with a moment, and unless one is given lost it, or was lower without it. A hybrid's own relaxation, which wasn't run, might trap a carrier that this leaves free.", "known_error": "The search can miss a lower form for a dopant with two or more spare electrons. ", "site": "Zn site, beside 4 O", "point_group": "1", "keeps_the_site's_symmetry": false, "dopant's_move_ang": 0.44, "bonds_ang": ["O 1.815", "O 2.044", "O 2.057", "O 2.180"], "moment_bohr_magnetons": 2.0, "the_replaced_atom's_bonds_ang": ["O 1.972", "O 1.983", "O 1.983", "O 1.991"], "atoms_near_the_dopant_ang": ["W 0.000 0.000 0.000", "O -0.678 -1.352 1.002", "O 0.386 1.980 0.325", "O 0.404 0.278 -1.998", "O 2.002 -0.746 0.436", "Zn -2.677 0.281 -0.266", "Mg -1.291 -0.696 -2.643", "Mg -1.199 -2.850 -0.174", "O 0.419 0.211 3.106", "Mg -1.219 -0.824 2.824", "Zn 0.373 2.049 2.437", "Mg -1.319 2.926 -0.162", "Mg 2.009 -0.720 2.439", "Mg 2.001 -2.677 -0.113", "Mg 2.007 -0.739 -2.652", "Zn 0.378 2.157 -2.712", "Mg 2.046 2.924 -0.203", "O -1.248 -2.627 -2.133", "Zn 3.685 0.165 -0.148", "O -2.983 2.159 0.471", "O 0.437 -3.719 0.446", "O -2.978 0.220 -2.317", "O 2.006 -2.606 -2.070", "O -1.277 3.032 -2.126", "O 3.609 2.015 0.501"], "other_forms": [{"energy_over_it_eV": 0.17, "site": "Zn site, beside 4 O", "point_group": "m", "keeps_the_site's_symmetry": true, "dopant's_move_ang": 0.22, "bonds_ang": ["O 1.906", "O 1.964", "O 1.964", "O 2.008", "O 2.133"], "moment_bohr_magnetons": 2.0}, {"energy_over_it_eV": 0.24, "site": "Zn site, beside 4 O", "point_group": "1", "keeps_the_site's_symmetry": false, "dopant's_move_ang": 0.35, "bonds_ang": ["O 1.937", "O 1.950", "O 1.953", "O 2.259"], "moment_bohr_magnetons": 2.9}, {"energy_over_it_eV": 0.36, "site": "Zn site, beside 4 O", "point_group": "m", "keeps_the_site's_symmetry": true, "dopant's_move_ang": 0.36, "bonds_ang": ["O 1.906", "O 2.068", "O 2.077", "O 2.077"], "moment_bohr_magnetons": 2.89}], "notes": ["Another site or form lies close, and the other methods might prefer it."]}, "lattice_strain": {"method": "r²SCAN in VASP 6.6.1 (our patched build): the doped cell's stress, less the undoped cell's and corrected for the plane waves' cutoff and the forces left on its atoms, over the host's stiffness. This is the strain that would free the cell, to first order, averaged over the dopant's orientations. It includes the free carriers' own effect. The bands below are at the undoped lattice, and the gap's further change is the undoped host's under this strain, in r²SCAN.", "known_error": "Against measured lattices, for 17 dopants in Si, Ge, diamond, GaAs, GaSb and two oxides, the median error in the strain over the dopants' density was 0.25 Å³, or 9%, with every sign right, which passed our check. In those oxides, Nb's in SrTiO₃ was 1% too large, and Sn's in In₂O₃ 37% too small. It has no layered host.", "mean_linear_strain_percent": 0.306, "by_axis_percent": {"along a": -0.052, "along b": 0.891, "along c": 0.079}, "linear_strain_over_the_dopants'_density_ang3": 2.31, "gap's_further_change_eV": -0.036}, "bands": {"method": "Each method is a self-consistent run in VASP 6.6.1 (our patched build) on the structure above, with a Gaussian smearing of 0.08 eV and no spin–orbit coupling. Our own script unfolds its orbitals by projecting them on the host's Bloch states. A doped cell's band edge is where most of the weight of the host's edge state has gone, so the dopant's own states may lie in the gap beyond it. Where the dopant splits degenerate states, an edge or valley is the mean of those that fold onto one k-point of the cell. Changes are from the same cell with no dopant, and an edge's own shift is against the mean potential at the cores of the host's atoms beyond the dopant's neighbours. A share on an atom is that of the weight within all the atoms' spheres. Carriers count as free where over half of their orbital (or 35%, if that gives a whole number of them) lies on the host's few states nearest the edge, or nearly all on its nearest dozen, and the edge itself holds some. Two filled orbitals that share one such state evenly count as one. The plane waves reach 430 eV, with the PAW files Mg_GW, O_GW, W_sv and Zn_GW. Levels are from the doped cell's valence edge, and their ranges are over the k-points that were run. The dopant's own are the states with over a quarter of their weight on it, within the energies that were looked at. For these levels, an edge that isn't well defined is taken as the undoped cell's, aligned by the potential at the cores, or, in a cell with no free carriers or partly filled band, as its lowest empty level, if that is higher.", "known_error": "Which of a dopant's carriers are bound, and its own levels, weren't checked against measurements, and one dopant in a cell can't be a mixture of charge states. Mo on 6.25% of In₂O₃'s In sites has no free electrons here in HSE06, though measured Mo-doped films have 2 to 5×10²⁰ cm⁻³. In our tests on F in ZnO and Al in Si, a cutoff of 620 eV with finer grids moved the meta-GGAs' change of gap, Fermi level and mass by at most 1%. For Al in 54 atoms of Si, a finer k-mesh moved HSE06's by 3%, 1% and under 1%. The array's shape matters. For 147 dopants in two shapes of cell, scaled to one concentration, r²SCAN's change of gap differed by a median of 0.012 eV (28% of it), and for one in ten by over 0.04 eV, or more than its own size. ", "HSE06, a screened hybrid": {"k_mesh": "2×2×2, shifted off Γ", "spin": "It was started with a moment, and the array's moments are all parallel. An edge's level is the two spins' mean.", "outcome": "It gives no free carriers.", "moment_bohr_magnetons": {"cell": 2.0, "in_the_dopant's_sphere": 1.44, "in_its_neighbours'": 0.1}, "undoped_gap_eV": 3.844, "conduction_edge": {"note": "It isn't well defined, since the dopant spreads its weight over levels that lie well apart.", "split_in_the_minority_spin_between": [{"shift_eV": -1.336, "weight_percent": 34}, {"shift_eV": 0.499, "weight_percent": 60}]}, "valence_edge": {"shift_eV": -0.066, "weight_kept_percent": 83, "on_the_dopant_percent": 0.1, "minority_spin_over_majority_eV": 0.004}, "gap_between_the_cell's_filled_and_empty_bands_at_the_k_points_run_eV": 1.555, "conduction_band_at_the_level_that_one_electron_for_each_dopant_would_reach": {"slope_over_the_undoped_band's": 0.76, "with_only_the_seven_nearest_put_down_to_the_array": 0.75, "with_the_array's_own_slowing": 0.65, "weight_kept_percent": 66, "on_the_dopant_percent": 21.0, "mostly_in_its_shell": "d", "on_the_replaced_atom_when_undoped_percent": 1.9}, "impurity_bands_in_the_gap": [{"spin": "majority", "range_at_its_few_k_points_eV": [2.01, 2.02], "on_the_dopant_percent": 76, "on_its_neighbours_percent": 16, "can_hold_electrons": 1}, {"spin": "majority", "range_at_its_few_k_points_eV": [2.24, 2.49], "on_the_dopant_percent": 31, "on_its_neighbours_percent": 21, "can_hold_electrons": 1}, {"spin": "majority", "range_at_its_few_k_points_eV": [2.73, 2.75], "on_the_dopant_percent": 69, "on_its_neighbours_percent": 17, "can_hold_electrons": 1}, {"spin": "minority", "range_at_its_few_k_points_eV": [2.57, 2.85], "on_the_dopant_percent": 26, "on_its_neighbours_percent": 17, "can_hold_electrons": 1}], "dopant's_own_levels": [{"shell": "d", "lies": "in the gap", "spin": "majority", "mean_eV": 2.01, "range_eV": [2.01, 2.02], "filled_percent": 100, "on_the_dopant_percent": 76}, {"shell": "d", "lies": "in the gap", "spin": "majority", "mean_eV": 2.44, "range_eV": [2.42, 2.48], "filled_percent": 100, "on_the_dopant_percent": 31}, {"shell": "d", "lies": "in the gap", "spin": "majority", "mean_eV": 2.74, "range_eV": [2.73, 2.74], "filled_percent": 100, "on_the_dopant_percent": 69}, {"shell": "d", "lies": "in the gap", "spin": "minority", "mean_eV": 2.8, "range_eV": [2.78, 2.85], "filled_percent": 100, "on_the_dopant_percent": 26}, {"shell": "d", "lies": "in the conduction band", "spin": "majority", "mean_eV": 5.0, "range_eV": [4.88, 5.09], "filled_percent": 0, "on_the_dopant_percent": 60}, {"shell": "d", "lies": "in the conduction band", "spin": "minority", "mean_eV": 5.52, "range_eV": [5.21, 5.75], "filled_percent": 0, "on_the_dopant_percent": 69}, {"shell": "d", "lies": "in the conduction band", "spin": "majority", "mean_eV": 5.97, "range_eV": [5.88, 6.09], "filled_percent": 0, "on_the_dopant_percent": 52}, {"shell": "d", "lies": "in the conduction band", "spin": "minority", "mean_eV": 6.93, "range_eV": [6.79, 7.13], "filled_percent": 0, "on_the_dopant_percent": 37}], "energies_looked_at_eV": [-1.2, 7.9], "notes": ["Its k-mesh is too coarse to give a wide band's mean level or filling, and may part one such band into several entries."]}, "r²SCAN, a meta-GGA": {"k_mesh": "3×3×3, through Γ", "spin": "It was started with a moment, and the array's moments are all parallel. An edge's level is the two spins' mean.", "outcome": "It gives no free carriers.", "moment_bohr_magnetons": {"cell": 2.0, "in_the_dopant's_sphere": 1.39, "in_its_neighbours'": 0.13}, "undoped_gap_eV": 2.658, "conduction_edge": {"note": "It isn't well defined, since the dopant spreads its weight over levels that lie well apart.", "split_in_the_minority_spin_between": [{"shift_eV": -0.8, "weight_percent": 45}, {"shift_eV": 0.549, "weight_percent": 48}]}, "valence_edge": {"shift_eV": -0.059, "weight_kept_percent": 83, "on_the_dopant_percent": 0.1, "minority_spin_over_majority_eV": 0.004}, "gap_between_the_cell's_filled_and_empty_bands_at_the_k_points_run_eV": 0.804, "conduction_band_at_the_level_that_one_electron_for_each_dopant_would_reach": {"slope_over_the_undoped_band's": 0.77, "with_only_the_seven_nearest_put_down_to_the_array": 0.77, "with_the_array's_own_slowing": 0.68, "weight_kept_percent": 70, "on_the_dopant_percent": 19.0, "mostly_in_its_shell": "d", "on_the_replaced_atom_when_undoped_percent": 1.9}, "impurity_bands_in_the_gap": [{"spin": "majority", "mean_eV": 1.84, "range_eV": [1.6, 1.95], "filled_percent": 100, "on_the_dopant_percent": 54, "on_its_neighbours_percent": 19, "can_hold_electrons": 2}, {"spin": "minority", "mean_eV": 2.2, "range_eV": [1.92, 2.27], "filled_percent": 100, "on_the_dopant_percent": 24, "on_its_neighbours_percent": 16, "can_hold_electrons": 1}, {"spin": "majority", "mean_eV": 2.44, "range_eV": [2.43, 2.46], "filled_percent": 100, "on_the_dopant_percent": 67, "on_its_neighbours_percent": 16, "can_hold_electrons": 1}], "dopant's_own_levels": [{"shell": "d", "lies": "in the gap", "spin": "majority", "mean_eV": 1.83, "range_eV": [1.6, 1.95], "filled_percent": 100, "on_the_dopant_percent": 57}, {"shell": "d", "lies": "in the gap", "spin": "majority", "mean_eV": 2.44, "range_eV": [2.43, 2.46], "filled_percent": 100, "on_the_dopant_percent": 67}, {"shell": "d", "lies": "in the conduction band", "spin": "majority", "mean_eV": 3.61, "range_eV": [3.54, 3.75], "filled_percent": 0, "on_the_dopant_percent": 65}, {"shell": "d", "lies": "in the conduction band", "spin": "minority", "mean_eV": 4.17, "range_eV": [3.63, 4.48], "filled_percent": 0, "on_the_dopant_percent": 66}, {"shell": "d", "lies": "in the conduction band", "spin": "majority", "mean_eV": 4.7, "range_eV": [4.57, 4.96], "filled_percent": 0, "on_the_dopant_percent": 48}, {"shell": "d", "lies": "in the conduction band", "spin": "minority", "mean_eV": 5.5, "range_eV": [5.28, 5.78], "filled_percent": 0, "on_the_dopant_percent": 43}], "energies_looked_at_eV": [-1.2, 6.8]}, "TASK, a meta-GGA made for band gaps": {"k_mesh": "3×3×3, through Γ", "spin": "It was started with a moment, and the array's moments are all parallel. An edge's level is the two spins' mean.", "outcome": "It gives no free carriers.", "moment_bohr_magnetons": {"cell": 2.0, "in_the_dopant's_sphere": 1.54, "in_its_neighbours'": 0.03}, "undoped_gap_eV": 3.779, "conduction_edge": {"note": "It isn't well defined, since the dopant spreads its weight over levels that lie well apart.", "split_in_the_majority_spin_between": [{"shift_eV": -2.016, "weight_percent": 14}, {"shift_eV": -1.881, "weight_percent": 8}, {"shift_eV": 0.453, "weight_percent": 67}]}, "valence_edge": {"shift_eV": -0.061, "weight_kept_percent": 83, "on_the_dopant_percent": 0.1, "minority_spin_over_majority_eV": 0.002}, "gap_between_the_cell's_filled_and_empty_bands_at_the_k_points_run_eV": 1.397, "impurity_bands_in_the_gap": [{"spin": "majority", "mean_eV": 1.96, "range_eV": [1.82, 2.08], "filled_percent": 100, "on_the_dopant_percent": 55, "on_its_neighbours_percent": 20, "can_hold_electrons": 2}, {"spin": "minority", "mean_eV": 2.48, "range_eV": [2.33, 2.52], "filled_percent": 100, "on_the_dopant_percent": 25, "on_its_neighbours_percent": 16, "can_hold_electrons": 1}, {"spin": "majority", "mean_eV": 2.54, "range_eV": [2.53, 2.56], "filled_percent": 100, "on_the_dopant_percent": 67, "on_its_neighbours_percent": 17, "can_hold_electrons": 1}], "dopant's_own_levels": [{"shell": "d", "lies": "in the gap", "spin": "majority", "mean_eV": 1.95, "range_eV": [1.82, 2.08], "filled_percent": 100, "on_the_dopant_percent": 57}, {"shell": "d", "lies": "in the gap", "spin": "majority", "mean_eV": 2.54, "range_eV": [2.53, 2.56], "filled_percent": 100, "on_the_dopant_percent": 67}, {"shell": "d", "lies": "in the conduction band", "spin": "majority", "mean_eV": 3.96, "range_eV": [3.95, 3.97], "filled_percent": 0, "on_the_dopant_percent": 75}, {"shell": "d", "lies": "in the conduction band", "spin": "majority", "mean_eV": 5.02, "range_eV": [4.93, 5.24], "filled_percent": 0, "on_the_dopant_percent": 58}, {"shell": "d", "lies": "in the conduction band", "spin": "minority", "mean_eV": 5.06, "range_eV": [4.6, 5.52], "filled_percent": 0, "on_the_dopant_percent": 67}, {"shell": "d", "lies": "in the conduction band", "spin": "minority", "mean_eV": 6.38, "range_eV": [5.87, 6.83], "filled_percent": 0, "on_the_dopant_percent": 46}], "energies_looked_at_eV": [-1.2, 7.5]}, "LAK, a meta-GGA made for gaps and bonding": {"k_mesh": "3×3×3, through Γ", "spin": "It was started with a moment, and the array's moments are all parallel. An edge's level is the two spins' mean.", "outcome": "It gives no free carriers.", "moment_bohr_magnetons": {"cell": 2.0, "in_the_dopant's_sphere": 1.45, "in_its_neighbours'": 0.12}, "undoped_gap_eV": 2.852, "conduction_edge": {"note": "It isn't well defined, since the dopant spreads its weight over levels that lie well apart.", "split_in_the_minority_spin_between": [{"shift_eV": -0.902, "weight_percent": 40}, {"shift_eV": 0.508, "weight_percent": 54}]}, "valence_edge": {"shift_eV": -0.058, "weight_kept_percent": 83, "on_the_dopant_percent": 0.1, "minority_spin_over_majority_eV": 0.004}, "gap_between_the_cell's_filled_and_empty_bands_at_the_k_points_run_eV": 1.017, "conduction_band_at_the_level_that_one_electron_for_each_dopant_would_reach": {"slope_over_the_undoped_band's": 0.81, "with_only_the_seven_nearest_put_down_to_the_array": 0.8, "with_the_array's_own_slowing": 0.71, "weight_kept_percent": 74, "on_the_dopant_percent": 16.0, "mostly_in_its_shell": "d", "on_the_replaced_atom_when_undoped_percent": 2.0}, "impurity_bands_in_the_gap": [{"spin": "majority", "mean_eV": 1.8, "range_eV": [1.62, 1.93], "filled_percent": 100, "on_the_dopant_percent": 55, "on_its_neighbours_percent": 20, "can_hold_electrons": 2}, {"spin": "minority", "mean_eV": 2.25, "range_eV": [2.01, 2.31], "filled_percent": 100, "on_the_dopant_percent": 23, "on_its_neighbours_percent": 16, "can_hold_electrons": 1}, {"spin": "majority", "mean_eV": 2.38, "range_eV": [2.37, 2.4], "filled_percent": 100, "on_the_dopant_percent": 66, "on_its_neighbours_percent": 16, "can_hold_electrons": 1}], "dopant's_own_levels": [{"shell": "d", "lies": "in the gap", "spin": "majority", "mean_eV": 1.77, "range_eV": [1.62, 1.93], "filled_percent": 100, "on_the_dopant_percent": 60}, {"shell": "d", "lies": "in the gap", "spin": "majority", "mean_eV": 2.38, "range_eV": [2.37, 2.4], "filled_percent": 100, "on_the_dopant_percent": 66}, {"shell": "d", "lies": "in the conduction band", "spin": "majority", "mean_eV": 3.76, "range_eV": [3.7, 3.91], "filled_percent": 0, "on_the_dopant_percent": 67}, {"shell": "d", "lies": "in the conduction band", "spin": "minority", "mean_eV": 4.53, "range_eV": [4.17, 4.8], "filled_percent": 0, "on_the_dopant_percent": 65}, {"shell": "d", "lies": "in the conduction band", "spin": "majority", "mean_eV": 4.87, "range_eV": [4.75, 5.13], "filled_percent": 0, "on_the_dopant_percent": 51}, {"shell": "d", "lies": "in the conduction band", "spin": "minority", "mean_eV": 5.61, "range_eV": [5.06, 5.99], "filled_percent": 0, "on_the_dopant_percent": 42}], "energies_looked_at_eV": [-1.2, 6.9]}, "agreement": "The methods agree on the number of free carriers."}, "run_times": ["PBEsol relaxation of a doped cell in VASP, 14 runs (32 to 64 atoms): 119 to 2,028 s each on 8 vCPUs (AMD EPYC, Intel Xeon).", "r²SCAN relaxation of a doped cell in VASP, 10 runs (32 to 64 atoms): 1,332 to 8,781 s each on 32 vCPUs (AMD EPYC, Intel Xeon).", "r²SCAN bands of the doped cell in VASP (64 atoms): 1,271 s on 32 vCPUs (AMD EPYC).", "r²SCAN bands of the undoped cell in VASP (64 atoms): 362 s on 32 vCPUs (Intel Xeon).", "TASK bands of the doped cell in VASP (64 atoms): 787 s on 32 vCPUs (AMD EPYC).", "TASK bands of the undoped cell in VASP (64 atoms): 498 s on 32 vCPUs (AMD EPYC).", "LAK bands of the doped cell in VASP (64 atoms): 1,236 s on 32 vCPUs (AMD EPYC).", "LAK bands of the undoped cell in VASP (64 atoms): 369 s on 32 vCPUs (AMD EPYC).", "HSE06 bands of the doped cell in VASP (64 atoms): 5,373 s on 32 vCPUs (AMD EPYC).", "HSE06 bands of the undoped cell in VASP (64 atoms): 3,772 s on 32 vCPUs (Intel Xeon).", "r²SCAN stress of the doped cell in VASP (64 atoms): 1,780 s on 32 vCPUs (AMD EPYC).", "r²SCAN stress of the undoped cell in VASP (64 atoms): 757 s on 16 vCPUs (AMD EPYC)."]}